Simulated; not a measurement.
{"formula": "Sr3Zn2As4", "space_group": "C2/m", "property": "orbital make-up of the electronic states", "method": {"name": "r²SCAN+rVV10, with Löwdin's projections of the states", "program": "our DFT code", "known_error": "In our tests on 61 crystals, our DFT code and VASP agreed within 0.05 eV on a centre and 1 point on a share nine times in ten, but another choice of orbitals often changes a share by 10 to 60% of itself, and typically moves a centre by 0.1 eV, or by 0.3 for an early metal's d and 0.7 for a metal's p."}, "notes": ["Our DFT code projects the states on free atoms' orbitals, made orthogonal by Löwdin's method, and our own script averages over energy, so counts and shares are approximate.", "A shell's centre is the mean energy of the middle 80% of its filled states, over all its element's atoms, and its marks are the means around their 10% and 90% points. Its count includes its share of the bonds, so a formally empty shell has one too.", "In our tests against measurement (in arXiv:1505.05245 and arXiv:2007.11150), r²SCAN put the d states of Zn and Cd 1.6 to 3.2 eV too high.", "Energies are from the Fermi level, and states are counted down to −17 eV. A shell may have gaps between its marks, so its centre is a mean and needn't be a level. Weight in a distant band can pull a mark far out, and the centre too.", "Densities of states are of both spins, and are converged to about 5%, except beside narrow peaks and in dips. Those at the Fermi level are averaged over about 0.1 eV, so beside a steep edge they take in its tail.", "The rest of the states lies in shells that aren't named, such as most elements' outer s, or in no orbital, as between the atoms. Most metals' empty p shells aren't projected on, so their neighbours' counts and shares take in part of that weight.", "The empty d shell of Sr is projected on for the shares, and not for the counts.", "The d shell of Sr is wide enough to take in part of the neighbours' states, so its weight at the Fermi level can be too high."], "caution": "The crystal's structure or ground state is in some doubt; see the notes after the results.", "values": {"filled_shells": {"Zn 3d": {"electrons_per_atom": 10.0, "centre_eV": -7.43, "lower_mark_eV": -7.6, "upper_mark_eV": -7.3}, "As 4s": {"electrons_per_atom": 1.8, "centre_eV": -10.74, "lower_mark_eV": -12.2, "upper_mark_eV": -7.2}, "As 4p": {"electrons_per_atom": 4.6, "centre_eV": -2.53, "lower_mark_eV": -5.0, "upper_mark_eV": -0.9}}, "states_at_the_fermi_level_per_eV_per_atom": 0.1, "mean_states_per_eV_per_atom_in_ranges_from_the_fermi_level": {"−1.5 to 0 eV": 0.41, "−0.3 to 0 eV": 0.08, "0 to 0.3 eV": 0.076, "0 to 1.5 eV": 0.14}, "shares_at_the_fermi_level_percent": {"As 4p": 62, "Sr 4d": 27, "As 4s": 4, "Zn 3d": 1, "the rest": 6}, "states_at_the_fermi_level_per_eV_per_atom_of_its_element": {"Sr 4d": 0.083, "Zn 3d": 0.004, "As 4s": 0.01, "As 4p": 0.14}}, "structure": {"cell": {"a": 16.078, "b": 4.302, "c": 6.931, "beta": 112.67}, "sites": [["Sr", "2a", 0, 0, 0], ["Sr", "4i", 0.1424, 0, 0.5801], ["Zn", "4i", 0.3283, 0, 0.0314], ["As", "4i", 0.2066, 0, 0.1868], ["As", "4i", 0.4915, 0, 0.3148]], "relaxed_in": "r²SCAN+rVV10", "starting_structure": "a calculated one, made by putting other elements into a structure from the Materials Project or the Crystallography Open Database and relaxing it with the learned potential PET-OMat"}, "ground_state": {"method": "r²SCAN+rVV10", "program": "our DFT code", "energy_above_hull_meV_per_atom": 0, "magnetic_order": "none"}, "notes_on_the_results": {"notes": ["Within 1.5 eV of the Fermi level the density of states, per eV and atom and averaged over about 0.1 eV, is highest (0.83) at −1.25 eV. It stays above half of that from −2.73 to −0.78 eV, which reaches beyond those 1.5 eV. Within 1.5 eV of the Fermi level it is lowest (0.065) at +0.30 eV.", "The remaining notes are on the crystal's structure and ground state.", "The ground state's bands, in r²SCAN+rVV10, touch or overlap only slightly, and that functional can close a real gap."]}, "run_times": {"this_property": ["Our DFT code, r²SCAN+rVV10 single point with density of states, 2 runs (9 atoms, 486 k-points, 2,816-point k-mesh for the density of states): 68 to 76 s each on 16 vCPUs (AMD EPYC).", "Of these, the runs added for the analysis of the shells (methods run: r²SCAN+rVV10) used 20 vCPU-minutes.", "Of these, the runs added for the analysis of the Fermi level (methods run: r²SCAN+rVV10) used 18 vCPU-minutes.", "A calculation may also rest on runs that weren't added for it."]}}